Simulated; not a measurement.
{"formula": "Ba3Ho2P4S16", "space_group": "Pbcn", "property": "the band gap in the modified Becke–Johnson potential, a semilocal stand-in for a hybrid", "method": {"name": "the mBJ potential, starting from the crystal as relaxed in r²SCAN", "program": "VASP 6.6.1", "run_in": "mBJ", "in_general": "Tran and Blaha's potential (2009) is made for gaps. It is self-consistent on the ground state's structure and magnetic order, without spin–orbit coupling. In our tests against measured gaps, it erred by 0.2 eV without bias for 29 common s–p semiconductors, where r²SCAN was 0.55 too low. mBJ averaged 0.7 too low for wide-gap insulators, 0.4 for empty d shells and 1.3 for copper(I). Open d shells can be far off. VASP gives the potential and its levels, and our own scripts find the band edges.", "caveats": ["The authors of mBJ fitted its two parameters to the measured band gaps of 23 solids, and this crystal may have been among them.", "Our PAW files hold the 4f electrons of Ho in the core, as those of a trivalent ion, so its 4f moments and levels are left out unless a method treats that shell by name."]}, "values": {"band_gap_in_mBJ_in_eV": 3.13, "excess_of_the_least_direct_gap_over_the_band_gap_in_mBJ_in_eV": 0}, "structure": {"cell": {"a": 19.261, "b": 10.336, "c": 12.676}, "sites": [["Ba", "4c", 0, 0.1171, 0.25], ["Ba", "8d", 0.227, 0.2104, 0.6085], ["Ho", "8d", 0.0732, 0.3721, 0.8874], ["P", "8d", 0.1023, 0.4952, 0.1399], ["P", "8d", 0.131, 0.0638, 0.9514], ["S", "8d", 0.0163, 0.388, 0.0988], ["S", "8d", 0.0321, 0.1209, 0.915], ["S", "8d", 0.0683, 0.3207, 0.6701], ["S", "8d", 0.1471, 0.0705, 0.1123], ["S", "8d", 0.15, 0.1142, 0.3939], ["S", "8d", 0.1515, 0.434, 0.2697], ["S", "8d", 0.1669, 0.4951, 0.514], ["S", "8d", 0.1912, 0.2097, 0.8857]], "relaxed_in": "r²SCAN", "starting_structure": "a measured one from the Crystallography Open Database"}, "notes_on_the_results": {"notes": ["Band gap in mBJ, by VASP, on the structure that r²SCAN gave: 3.13 eV, direct, at a point near k = (0, 0, 0.17). Here k is in the reciprocal axes of the conventional cell.", "The potential's strength c, which follows from the cell's mean of |∇ρ|/ρ, is 1.27. Becke and Johnson's own potential has c = 1.", "Band gap in r²SCAN itself, by our DFT code in the ground state: 2.74 eV, indirect, from Γ to a point near k = (0.02, 0.27, 0.26)."]}, "run_times": {"this_calculation": ["VASP, mBJ ground state and band-edge search (100 atoms, 4 k-points): 6.9 h on 60 vCPUs (AMD EPYC)."]}}